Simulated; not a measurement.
{"formula": "MnGa2Se3S", "space_group": "P1", "property": "magnetic ground state among collinear orders", "method": {"name": "r²SCAN", "program": "dft", "known_error": "On insulators without a U in our tests, it told rightly whether a magnet has a net moment or is an antiferromagnet in 124 of 135, missed measured ordered moments by 0.4 μB on average, and gave an order to 9 of 22 that really have none. Its competing phases and elements may have used one too. Put on one zero, their energies agreed within 0.13 meV per atom in nine of ten, but about one magnetic run in fifty ended in another state."}, "notes": ["The moments are spins alone, and a site's is that within a sphere whose radius is about 0.4 of its atom's shortest bond."], "caution": "Some of these results are doubtful; see the notes after them.", "structure": {"cell": {"a": 5.617, "b": 5.674, "c": 6.647, "alpha": 115.18, "beta": 114.21, "gamma": 90.54}, "sites": [["Mn", "1a", 0, 0, 0], ["Ga", "1a", 0.2412, 0.7315, 0.4869], ["Ga", "1a", 0.4842, 0.4854, 0.9931], ["Se", "1a", 0.104, 0.5861, 0.7231], ["Se", "1a", 0.6048, 0.1196, 0.7238], ["Se", "1a", 0.8573, 0.8676, 0.2614], ["S", "1a", 0.372, 0.3828, 0.2475]], "relaxed_in": "r²SCAN", "starting_structure": "a calculated one from the Open Quantum Materials Database"}, "values": {"magnetic_order": "antiferromagnetic", "kind_of_order_is_decided_in_this_method": true, "net_moment_μB_per_formula_unit": 0.0, "site_moments_μB": {"Mn": [4.22, -4.22]}, "list_of_orders": [{"order": "the ground state's order (spins opposed in none of the Mn–Mn pairs at 5.62 Å, all at 5.67 Å, half at 6.65 Å, none at 6.68 Å and all at 6.72 Å)", "energy_meV_per_magnetic_atom": -7.9}, {"order": "spins opposed in all of the Mn–Mn pairs at 5.62 Å, none at 5.67 Å, none at 6.65 Å, all at 6.68 Å and all at 6.72 Å", "energy_meV_per_magnetic_atom": -7.8}, {"order": "spins opposed in none of the Mn–Mn pairs at 5.62 Å, all at 5.67 Å, half at 6.65 Å, all at 6.68 Å and none at 6.72 Å", "energy_meV_per_magnetic_atom": -7.6}, {"order": "spins opposed in all of the Mn–Mn pairs at 5.62 Å, none at 5.67 Å, all at 6.65 Å, none at 6.68 Å and none at 6.72 Å", "energy_meV_per_magnetic_atom": -7.4}, {"order": "parallel spins", "energy_meV_per_magnetic_atom": 0}]}, "ground_state": {"method": "r²SCAN", "program": "dft", "energy_above_hull_meV_per_atom": 4}, "notes_on_the_results": {"notes": ["By their coarse meshes of k-points, the list's energies can be several meV off.", "Spins are parallel out to 5.62 Å, and opposed in all of the Mn–Mn pairs at 5.67 Å and in half at 6.65 Å. The spins form alternating (0 1 −1) layers, 5.0 Å apart.", "This is the lowest state found from eight collinear starts. The list's distances and energies, per Mn, are from rougher runs with fewer k-points, on the structure relaxed from parallel spins. With the full k-points, and relaxed only where that promised a gain, this state lies 7.7 meV per Mn below parallel spins. Relaxing this order promised next to no gain, so its structure is the one to which the parallel start relaxed. The list leaves out further states, from −3.4 up.", "Without a U, the gap in r²SCAN of a compound with moments on an open d shell can be several times too narrow."]}}